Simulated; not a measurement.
{"formula": "Ra2PtH6", "space_group": "Cmce", "property": "band gap", "method": {"name": "HSE06, without phonons or spin–orbit coupling, but for the values that name the coupling", "program": "dft", "known_error": "In our tests on nine compounds of Pd, Pt or Ir without moments, none an oxide, fluoride or chloride, HSE06 missed the measured gap by 0.3 eV on average, either way."}, "notes": ["HSE06's band edges were sought on its k-mesh, at points where the ground state's bands lie at or near their edges, and where its own levels pointed to a narrower gap. So a place that symmetry doesn't fix is usually taken from those bands, and is only rough.", "The change that spin–orbit coupling makes to the gap is from HSE06 made self-consistent with it.", "Coordinates of k are in the reciprocal axes of the conventional cell.", "The remaining notes are on the crystal's structure and ground state.", "Nearly all the compounds of Ra from which the hull is built are copies of like elements' compounds, so a missing competing phase is likelier than usual."], "values": {"band_gap_eV": 2.99, "gap_type": "indirect", "valence_top_at": "near k = (0.01, 0.3, 0.21)", "conduction_bottom_at": "near k = (1, 0, 0.43)", "least_direct_gap_eV": 3.02, "least_direct_gap_at": "near k = (1, 0.02, 0.45)", "band_gap_with_spin_orbit_eV": 2.87, "gap_type_with_spin_orbit": "indirect, but nearly direct", "least_direct_gap_with_spin_orbit_eV": 2.9}, "structure": {"cell": {"a": 14.893, "b": 6.187, "c": 6.189}, "sites": [["Ra", "8d", 0.3599, 0, 0], ["Pt", "4a", 0, 0, 0], ["H", "8d", 0.111, 0, 0], ["H", "8e", 0.25, 0.25, 0.25], ["H", "8f", 0, 0.1894, 0.8104]], "relaxed_in": "r²SCAN", "starting_structure": "a guess, made by putting other elements into another crystal's structure, with its cell estimated from like compounds, by learned potentials and a fit to DFT's volumes"}, "ground_state": {"method": "r²SCAN", "program": "dft", "energy_above_hull_meV_per_atom": 0, "band_gap_eV": 2.41, "band_gap_with_spin_orbit_eV": 2.28, "magnetic_order": "none"}, "run_times": {"this_property": ["HSE06 single point with band energies, 2 runs (18 atoms): 26 s (36 k-points, bands at 9 k-points) and 26 s (3×3×3 k-mesh, bands at 4 k-points) on 16 vCPUs (Intel Xeon).", "HSE06+SOC single point with band energies (18 atoms, 3×3×3 k-mesh, bands at 4 k-points): 53 min on 16 vCPUs (Intel Xeon).", "Together these used 14 vCPU-hours."]}}